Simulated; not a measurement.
{"formula": "UOBr3", "space_group": "P4_2/mnm", "property": "electric field gradients and quadrupole couplings", "method": {"name": "r²SCAN+rVV10", "program": "dft", "known_error": "In our tests on 74 crystals, none a known magnet or with a U, 83 quadrupole couplings lay typically 10% from the measured ones, but small ones can be far off, and in four salts with nearly degenerate d orbitals Fe's Mössbauer splittings were mostly 1.6 to 3 times too large."}, "notes": ["The gradients are for atoms at rest. Vzz is the tensor's principal value of largest size. A coupling is the size of eQVzz/h, for the isotope's tabulated quadrupole moment Q (Stone, IAEA, INDC(NDS)-0833, 2021). A site's number counts its element's sites in the structure's order.", "Spin–orbit coupling is left out, which can move the gradients at and beside U. In our tests it moved some heavy elements' by next to nothing, and Bi's in Bi₂Se₃ by over half.", "The gradients are those of the magnetic state, whose order, uneven filling of the orbitals or slight distortion can give a site a gradient or an asymmetry that the structure's symmetry forbids. Where it makes a site's atoms differ, the largest is given. An NQR line leaves out the hyperfine field of that order, which would split it.", "The remaining notes are on the crystal's structure and ground state.", "A partly filled 5f shell has several states in r²SCAN, and a calculation can end in one that is up to 0.1 eV per atom above the lowest, with another gap and another ranking of the magnetic orders.", "The ground state's moments on uranium are the spins alone, without the orbital moments that spin–orbit coupling brings. The real moments on uranium, and their order, may be quite different, or they may vanish.", "r²SCAN puts the filled 5f levels of uranium too high and the empty ones too low, so the real gap may be much wider than r²SCAN's, as it was by 1.5 to 2 eV in our tests of three dioxides.", "With spin–orbit coupling a gap in r²SCAN+rVV10 is usually too narrow, so it needn't be nearer the real one than the gap without.", "r²SCAN+rVV10 can choose the wrong magnetic order, or give one to a crystal that really has none."], "caution": "Some of these results are doubtful; see the notes after them.", "structure": {"cell": {"a": 12.056, "c": 4.09}, "sites": [["U", "4f", 0.1275, 0.1275, 0], ["O", "4g", 0.3787, 0.6213, 0], ["Br", "4g", 0.1098, 0.8902, 0], ["Br", "8i", 0.1159, 0.3463, 0]], "relaxed_in": "r²SCAN+rVV10", "starting_structure": "a guess, made by putting other elements into another crystal's structure, and relaxing or resizing it with learned potentials"}, "values": {"sites": {"U": {"Vzz_1e21_V_per_m2": null}, "O": {"Vzz_1e21_V_per_m2": 2.43, "asymmetry": 0.08, "isotope": "17O", "quadrupole_coupling_size_MHz": 1.5, "highest_NQR_line_MHz": 0.45}, "Br1": {"Vzz_1e21_V_per_m2": -16.2, "asymmetry": 0.36, "Vzz_axis": "along c", "isotope": "79Br", "quadrupole_coupling_size_MHz": 121, "highest_NQR_line_MHz": 61.9}, "Br2": {"Vzz_1e21_V_per_m2": 9.12, "asymmetry": 0.98, "isotope": "79Br", "quadrupole_coupling_size_MHz": 68.1, "highest_NQR_line_MHz": 39.1}}}, "ground_state": {"method": "r²SCAN+rVV10", "program": "dft", "energy_above_hull_meV_per_atom": 6, "magnetic_order": "antiferromagnetic"}, "notes_on_the_results": {"notes": ["In 10²¹ V/m², Vzz comes out as −46.7 (asymmetry 0.04) at U. That isn't given as a value, since the f shell may be partly filled, and this calculation can't be relied on for which of its orbitals are filled.", "By Löwdin's projections, Br1's p orbital along the axis of Vzz holds 1.83 electrons, and the two across it 1.67 each on average; Br2's p orbital along the axis of Vzz holds 1.64 electrons, and the two across it 1.78 each on average. These counts move charge from anions to cations, so they compare only between sites with like neighbours, and to about 0.03 electron. In our tests an imbalance of under 0.2 electron followed the gradient poorly.", "Where the asymmetry is near 1, Vzz's sign and axis say little.", "The remaining notes are on the crystal's structure and ground state.", "The crystal's relaxation moved far from the starting structure.", "The crystal lies 6 meV per atom above another structure of this formula, one built by analogy with a form of PaOBr₃, in space group C2/m.", "The ground state's band edges weren't searched for again with spin–orbit coupling, so its gap with that may be too wide."]}, "run_times": {"this_property": ["r²SCAN+rVV10 single point with electric field gradients (40 atoms, 45 k-points, spin-polarised): 1.9 min on 16 vCPUs (Intel Xeon).", "r²SCAN+rVV10 single point (40 atoms, 45 k-points, spin-polarised): 2.4 min on 16 vCPUs (Intel Xeon).", "Together these used 69 vCPU-minutes."]}}